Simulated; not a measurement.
{"formula": "BiScNpO6", "space_group": "P-31c", "property": "relaxed structure and formation energy", "method": {"name": "r²SCAN", "program": "dft", "known_error": "On compounds of Pa to Cm in our tests, with or without rVV10, it missed over 50 measured formation enthalpies by 0.07 to 0.08 eV per atom and 147 volumes by 2.2% on average."}, "notes": ["A learned potential took the relaxation's first steps, and DFT finished it. No distortion of lower symmetry was looked for, except any that an order of spins or orbitals brings, so the crystal may be unstable against one.", "The values with spin–orbit coupling rest on a further run, with no atom moved and the spins started along c. All the others leave it out. With Pa to Cm we haven't tested the coupling's effect on the formation energy against measurement, and it can differ much between functionals and between programs.", "The hull is built from a list of measured and predicted phases of these elements, in the same method. Most of those were relaxed by a learned potential and then loosely by DFT, which in a few left the potential's cell as it was.", "In our tests the cohesive energies of 22 transition metals missed by 0.4 eV per atom on average, and a compound carries its elements' errors in proportion.", "In our tests the cohesive energies of Th to Cm missed by up to 1 eV per atom.", "Without spin–orbit coupling, which lowers free atoms of Tl, Pb, Bi and Po, the cohesive energy is too high.", "Our list of phases has no other structure of this formula, so none was compared.", "A partly filled 5f shell has several states in r²SCAN, and a calculation can end in one that is up to 0.1 eV per atom above the lowest, with another gap and another ranking of the magnetic orders.", "The moments on neptunium are the spins alone, without the orbital moment, which opposes the spin and is usually as large or larger. The real moments on neptunium, and their order, may be quite different, or they may vanish.", "Neptunium has no stable isotope, so this crystal is radioactive.", "With spin–orbit coupling a gap in r²SCAN is usually too narrow, so it needn't be nearer the real one than the gap without.", "r²SCAN can choose the wrong magnetic order, or give one to a crystal that really has none."], "caution": "Some of these results are doubtful; see the notes after them.", "values": {"formation_energy_eV_per_atom": -2.76, "energy_above_hull_meV_per_atom": 51, "cohesive_energy_eV_per_atom": 5.84, "band_gap_eV": 1.85, "gap_is_direct": true, "least_direct_gap_eV": 1.85, "density_g_per_cm3": 7.55, "volume_Å3_per_atom": 14.34, "magnetic_order": "ferromagnetic", "kind_of_order_is_decided_in_this_method": false, "net_moment_μB_per_formula_unit": 1.0, "formation_energy_with_spin_orbit_eV_per_atom": -2.733, "band_gap_with_spin_orbit_eV": 1.64, "dimensions_of_bonding": 3, "is_polar": false, "nearest_neighbours_Å": {"Np–O": 2.07, "Sc–O": 2.11, "Bi–O": 2.39}, "neighbours": {"Bi": "6 O at 2.39 Å [BiO₆ octahedron]", "Sc": "6 O at 2.11 Å [ScO₆ octahedron, angles 79 to 96°]", "Np": "6 O at 2.07 Å [NpO₆ octahedron, angles 81 to 95°]", "O": "1 Np at 2.07 Å, 1 Sc at 2.11 Å and 1 Bi at 2.39 Å"}, "shortest_distances_of_other_pairs_Å": {"Sc–Np": 3.2}, "lowest_mixture_of_other_formulas": [{"formula": "Bi2NpO6", "space_group": "Pca2_1", "share_of_atoms": 0.5, "formation_energy_eV_per_atom": -2.12, "structure_is_by_analogy": true}, {"formula": "Sc2NpO6", "space_group": "P4_2/mnm", "share_of_atoms": 0.5, "formation_energy_eV_per_atom": -3.502, "structure_is_from": "Alexandria"}], "energy_above_that_mixture_meV_per_atom": 51}, "structure": {"cell": {"a": 5.547, "c": 9.688}, "sites": [["Bi", "2b", 0, 0, 0], ["Sc", "2c", "1/3", "2/3", 0.25], ["Np", "2d", "2/3", "1/3", 0.25], ["O", "12i", 0.0067, 0.3601, 0.6383]], "relaxed_in": "r²SCAN", "before_relaxation": {"source": "a calculated one from the Alexandria database", "space_group": "P-31c", "cell": {"a": 5.584, "c": 9.791}, "sites": [["Bi", "2b", 0, 0, 0], ["Sc", "2c", "1/3", "2/3", 0.25], ["Np", "2d", "2/3", "1/3", 0.25], ["O", "12i", 0.0073, 0.3601, 0.6386]]}}, "notes_on_the_results": {"notes": ["The lowest orders that were compared lie within 1 meV per magnetic atom of each other, so in this method the crystal would order only below about 10 K, if at all, unless other pairs of spins couple more strongly.", "Through its 6 O, Bi shares corners with 6 Sc and 6 Np. Through its 6 O, Sc shares edges with 3 Np, and corners with 6 Bi. Through its 6 O, Np shares edges with 3 Sc, and corners with 6 Bi.", "The formation energy is relative to rhombohedral Bi, hcp Sc (ferromagnetic in r²SCAN, unlike the real metal; the moments lower that metal by about 40 meV per Sc atom), α-Np and O₂ molecules.", "The magnetic order is undecided, since the lowest states are too close to rank with confidence.", "The gap depends on the order: in r²SCAN and on the same k-points, another state, with opposed spins and no net moment, has a gap that is 0.08 eV wider.", "The band gap is direct, at Γ. Both edges of the gap belong to the majority spin. r²SCAN puts the filled 5f levels of neptunium too high and the empty ones too low, so the real gap may be much wider than r²SCAN's, as it was by 1.5 to 2 eV in our tests of three dioxides."]}, "run_times": {"relaxation_and_ground_state": ["The learned potential PET-OMat, first guess at the structure, which DFT may not use (18 atoms): 7 s on 4 vCPUs (AMD EPYC).", "r²SCAN single point, 5 runs: from 12 s (18 atoms, 32 k-points, light settings) to 70 s (36 atoms, 16 k-points, spin-polarised, light settings) on 4 vCPUs (Intel Xeon), summing to 3.0 min.", "r²SCAN single point, 11 runs (spin-polarised): from 15 s to 65 s (both of those: 36 atoms, 16 k-points, light settings) on 16 vCPUs, summing to 6.2 min.", "r²SCAN relaxation (18 atoms, 48 k-points, spin-polarised, 6 steps): 37 s on 16 vCPUs (Intel Xeon).", "r²SCAN single point with band energies, 2 runs (18 atoms, 196 k-points, spin-polarised): 42 s (bands at 51 k-points) and 45 s (bands at 3 k-points) on 16 vCPUs (Intel Xeon).", "r²SCAN single point with band energies (18 atoms, 32 k-points, bands at 8 k-points, spin-polarised): 62 s on 4 vCPUs (Intel Xeon).", "r²SCAN+SOC single point with band energies, 2 runs (18 atoms, 32 k-points): 87 s (bands at 8 k-points) and 3.4 min (with a search for the band edges over many further k-points) on 16 vCPUs (Intel Xeon).", "Together these used 3.8 vCPU-hours."]}}